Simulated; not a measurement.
{"formula": "Cd0.733Mg0.267CN2", "space_group": "R-3m", "property": "random alloy", "of": {"alloy": "Cd1-xMgxCN2", "x": 0.267}, "method": {"name": "r²SCAN on a special quasirandom cell of 120 atoms, at 0 K and without the entropy of mixing; the gap is HSE06's without spin–orbit coupling, self-consistent on one k-point, plus what a dense mesh adds in the end members, and with degenerate band edges averaged", "program": "The DFT code, and icet 4.0 for the arrangement", "known_error": "In our tests on 150 semiconductors to which it gave 1 to 4 eV, HSE06 missed the measured gap by 0.3 eV on average, and was up to about 1 eV too narrow in ionic ones; in 15 alloys, mostly of tetrahedral semiconductors, its bowing was 0.2 eV off on average."}, "notes": ["A point with no name holds a band edge of an end member, and in the alloy may lie on a valley's slope.", "The distances are means over each shared site's 6 nearest atoms.", "The formation energy is relative to hcp Cd, hcp Mg, graphite and N₂ molecules.", "Coordinates of k are in the reciprocal axes of the conventional cell."], "values": {"band_gap_eV": 3.89, "band_gap_with_spin_orbit_eV": 3.88, "gap_type": "indirect", "valence_top_at": "Γ", "conduction_bottom_at": "zone-boundary point k = (0.5, 0, 0.5)", "least_direct_gap_eV": 3.93, "gaps_to_the_conduction_edge_at_other_points_eV": {"near k = (0.46, 0, 0.84)": 4.01}, "bowing_at_this_x_eV": 1.46, "end_members_gaps_in_this_structure_eV": {"CdCN2": 3.63, "MgCN2": 5.08}, "mixing_energy_meV_per_atom": 5.8, "interaction_parameter_eV_per_shared_site": 0.118, "formation_energy_eV_per_atom": -0.211, "density_g_per_cm3": 4.26, "volume_Å3_per_atom": 12.57, "volume_above_vegards_law_percent": 0.1, "mean_nearest_neighbour_distances_Å": {"Cd–N": 2.37, "Mg–N": 2.22}}, "structure": {"cell": {"a": 3.473, "c": 14.44}, "sites": [[{"Cd": 0.733, "Mg": 0.267}, "3a", 0, 0, 0], ["C", "3b", 0, 0, 0.5], ["N", "6c", 0, 0, 0.4153]], "relaxed_in": "r²SCAN", "starting_structure": "one between the relaxed CdCN2 and MgCN2, both begun in the structure of CdCN2, which is a measured one from the Crystallography Open Database"}, "ground_state": {"method": "r²SCAN", "program": "dft", "energy_above_hull_meV_per_atom": 6}, "notes_on_the_results": {"notes": ["The bowing is of the gap from Γ to zone-boundary point k = (0.5, 0, 0.5), which is 3.64 eV in CdCN2 and 5.64 in MgCN2.", "The structure is the supercell's average, in CdCN2's symmetry, and the atoms lie up to 0.21 Å from its sites. A learned potential took the relaxation's first steps, and DFT finished it."]}, "run_times": {"this_property": ["r²SCAN single point, 2 runs (4 atoms): 4 s (864 k-points) and 5 s (196 k-points, spin-polarised) on 4 vCPUs.", "r²SCAN relaxation (4 atoms, 196 k-points, 5 steps): 5 s on 4 vCPUs (Intel Xeon 6975P-C).", "r²SCAN single point with band energies, 3 runs (4 atoms, 196 k-points): from 6 s (bands at 21 k-points) to 8 s (bands at 150 k-points) on 4 vCPUs (Intel Xeon), summing to 20 s.", "The learned potential PET-MAD, first guess at the structure, which DFT may not use (4 atoms): 13 s on 4 vCPUs (AMD EPYC).", "r²SCAN single point, 5 runs (4 atoms): from 6 s (196 k-points, spin-polarised) to 8 s (240 k-points) on 4 vCPUs (Intel Xeon), summing to 32 s.", "r²SCAN relaxation, 3 runs (4 atoms, 196 k-points): from 5 s (2 steps) to 8 s (6 steps) on 4 vCPUs (Intel Xeon), summing to 21 s.", "r²SCAN relaxation (120 atoms, 2×2×2 k-mesh, 5 steps): 1.7 min on 16 vCPUs (Intel Xeon).", "r²SCAN single point with band energies, 5 runs (4 atoms): from 4 s (196 k-points, bands at 39 k-points) to 7 s (196 k-points, bands at 150 k-points) on 4 vCPUs (Intel Xeon), summing to 24 s.", "r²SCAN single point with band energies (120 atoms, 1 k-point, bands at 10 k-points): 69 s on 16 vCPUs (Intel Xeon).", "The learned potential PET-MAD, relaxations of the shaken end members, with the choice of their supercell (120 atoms): 60 s on 4 vCPUs (AMD EPYC).", "HSE06 single point with band energies, 4 runs (4 atoms, bands at 5 k-points): from 4 s (196 k-points) to 11 s (30 k-points) on 16 vCPUs, summing to 26 s.", "icet and the learned potential PET-MAD, search for a special quasirandom structure, and its relaxation to start DFT from (120 atoms): 56 s on 4 vCPUs (AMD EPYC).", "r²SCAN+SOC single point with band energies, 2 runs (4 atoms, 30 k-points, bands at 5 k-points): 6 to 7 s each on 4 vCPUs (Intel Xeon).", "HSE06 single point with unfolded bands (120 atoms, 1 k-point, bands at 4 k-points): 34 min on 16 vCPUs (Intel Xeon).", "Together these used 10 vCPU-hours.", "Its runs, timed or not, include those on its pure end members."]}}